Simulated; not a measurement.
{"formula": "V3Si", "space_group": "Pm-3n", "property": "relaxed structure and formation energy", "method": {"name": "r²SCAN", "program": "dft", "known_error": "On magnetic metals in our tests, it missed measured formation enthalpies by 0.08 eV per atom and volumes by 2% on average."}, "notes": ["A learned potential took the relaxation's first steps, and DFT finished it. No distortion of lower symmetry was looked for, except any that an order of spins or orbitals brings, so the crystal may be unstable against one.", "The hull is built from a list of measured and predicted phases of these elements, in the same method. Most of those were relaxed by a learned potential and then loosely by DFT, which in a few left the potential's cell as it was.", "In our tests the cohesive energies of 22 transition metals missed by 0.4 eV per atom on average, and a compound carries its elements' errors in proportion.", "The states at the Fermi level are averaged over about 0.1 eV.", "The formation energy is relative to bcc V and diamond Si."], "caution": "Some of these results are doubtful; see the notes after them.", "values": {"formation_energy_eV_per_atom": -0.509, "energy_above_hull_meV_per_atom": 0, "cohesive_energy_eV_per_atom": 5.18, "band_gap_eV": 0.0, "states_at_fermi_level_per_eV_per_atom": 1.21, "unenhanced_sommerfeld_coefficient_mJ_per_K2_per_mol_of_atoms": 2.85, "density_g_per_cm3": 5.87, "volume_Å3_per_atom": 12.79, "magnetic_order": "ferromagnetic", "kind_of_order_is_decided_in_this_method": false, "net_moment_μB_per_formula_unit": 0.75, "dimensions_of_bonding": 3, "is_polar": false, "nearest_neighbours_Å": {"V–V": 2.34, "V–Si": 2.61}, "neighbours": {"V": "10 V (2 at 2.34 and 8 at 2.86 Å) and 4 Si at 2.61 Å", "Si": "12 V at 2.61 Å [icosahedron]"}, "lowest_mixture_of_other_formulas": [{"formula": "V5Si", "space_group": "Cmmm", "share_of_atoms": 0.6, "formation_energy_eV_per_atom": -0.282, "structure_is_from": "Alexandria"}, {"formula": "V5Si3", "space_group": "I4/mcm", "share_of_atoms": 0.4, "formation_energy_eV_per_atom": -0.622, "structure_is_from": "the Materials Project"}], "energy_above_that_mixture_meV_per_atom": -91}, "measured": ["Measured at an unlisted temperature: a = 4.732 Å (Kitchingman et al., Journal of Applied Crystallography 12, 473, 1979; COD 2300555). The relaxed volume is 3.5% smaller.", "The measured enthalpy of formation is −0.423 ± 0.018 eV per atom, at 298.15 K, by fluorine combustion calorimetry, taken here to be of the form with space group Pm-3n (O'Hare et al., Journal of Chemical Thermodynamics, 2000).", "Another published value of the enthalpy of formation is −0.481 eV per atom, taken here to be of the form with space group Pm-3n (quoted by Hou et al., Zeitschrift für Naturforschung A, 2016).", "The measured bulk modulus is 176 GPa, at 300 K (quoted by Lu and Klein, arXiv:cond-mat/9704251, 1997).", "The measured isotropic Young's modulus is 213 GPa, by ultrasound (quoted by Hou et al., Zeitschrift für Naturforschung A, 2016).", "The measured longitudinal speed of sound is 7.12 km/s, by ultrasound (quoted by Hou et al., Zeitschrift für Naturforschung A, 2016).", "The measured transverse speed of sound is 3.82 km/s, by ultrasound (quoted by Hou et al., Zeitschrift für Naturforschung A, 2016).", "The measured melting point is 2198 K (quoted by Misra et al., Scripta Materialia, 1999).", "The measured linear thermal expansion is 7.5 × 10⁻⁶/K, at room temperature, on a single crystal (quoted by Vethaak et al., arXiv:2010.07312, 2020).", "The measured resistivity is about 70 μΩ cm, at room temperature (quoted by Sun et al., Proceedings of the National Academy of Sciences of the United States of America, 2024).", "The measured plasma energy is 2.9 eV, by far-infrared transmission, on a film (Perkowitz et al., Physical Review B, 1985).", "The measured electron–phonon coupling is 1.03, by McMillan's formula with μ* = 0.13, from the Debye and critical temperatures, on a single crystal (assessed by Stewart, arXiv:1505.06393, 2015).", "The measured superconducting critical temperature is 16.8 K, in the tetragonal phase that forms on cooling, by dilatometry, on a single crystal (Sauer et al., arXiv:1904.08611, 2019).", "The measured Sommerfeld coefficient is 53 mJ/K² per mole of formula units, below a martensitic transformation at 21.2 K, by heat capacity, on a single crystal (quoted by Stewart, arXiv:1505.06393, 2015).", "The measured elastic constant C₄₄ is 81 GPa, at 300 K (quoted by Lu and Klein, arXiv:cond-mat/9704251, 1997).", "A measured enthalpy of formation is usually for about 298 K, and from the elements in their standard states. It includes zero-point motion and the heat that the compound and its elements take up from 0 K, which a calculated formation energy leaves out.", "Measured: Sommerfeld coefficient 13.2 mJ/(K²·mol of atoms) (A15).", "Measured: Sommerfeld coefficient 14.5 mJ/(K²·mol of atoms) (A15, non-transforming cubic sample, normal state in 18-19 T field, low-temperature specific heat).", "Measured: density 5.67 g/cm³ (A15, fast-neutron irradiated, hydrostatic weighing).", "Measured: density 5.706 g/cm³ (X-ray).", "Measured: density 5.74 g/cm³ (cubic).", "Measured: formation enthalpy -154.9 kJ/mol (cubic).", "Measured: formation enthalpy -36.9 kcal/mol (298 K).", "Measured: formation enthalpy -150.62 kJ/mol (298 K).", "Measured: volume 13.30 Å³/atom (diffraction).", "Measured: volume 13.15 Å³/atom (diffraction)."], "structure": {"cell": {"a": 4.677}, "sites": [["V", "6c", 0.25, 0, 0.5], ["Si", "2a", 0, 0, 0]], "relaxed_in": "r²SCAN", "before_relaxation": {"source": "a measured one from the Crystallography Open Database", "space_group": "Pm-3n", "cell": {"a": 4.732}, "sites": [["V", "6c", 0.25, 0, 0.5], ["Si", "2a", 0, 0, 0]]}}, "notes_on_the_results": {"notes": ["Learned potentials relaxed some other structures of this formula and put them higher, and DFT didn't calculate them. The nearest are in space groups I-42m, P4_2/n and P6_3/mmc, and are estimated to lie about 120, 130 and 180 meV per atom higher.", "The relaxed crystal is itself among the listed phases, one from the Materials Project, and the Materials Project or the COD lists a sample in its space group.", "The magnetic order is undecided, since the lowest states are too close to rank with confidence. DFT often gives a metal weak moments that the real one lacks, so this one's may not be real."]}, "run_times": {"relaxation_and_ground_state": ["r²SCAN single point, 11 runs (8 atoms): from 4 s (500 k-points, light settings) to 1.9 min (500 k-points, spin-polarised, light settings) on 4 vCPUs (AMD EPYC), summing to 6.0 min.", "r²SCAN single point, 3 runs (16 atoms, spin-polarised, light settings): from 24 s (6×6×6 k-mesh) to 69 s (250 k-points) on 16 vCPUs (AMD EPYC), summing to 2.1 min.", "r²SCAN relaxation (8 atoms, 500 k-points, spin-polarised, 3 steps): 7 s on 16 vCPUs (AMD EPYC).", "r²SCAN single point with band energies, 2 runs (8 atoms, 864 k-points, bands at 85 k-points, spin-polarised): 24 to 29 s each on 4 vCPUs (AMD EPYC).", "Together these used 63 vCPU-minutes."]}}